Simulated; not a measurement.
{"formula": "FeCo5Al4", "space_group": "P4/mmm", "property": "a calculation that gave no result", "of": {"calculation": "small strains"}, "method": {"name": "small strains, for the crystal as relaxed in r²SCAN", "program": "The DFT code for the ground state"}, "notes": ["The remaining notes are on the crystal's structure and ground state.", "r²SCAN puts the magnetic metals Cr, Fe and Co too low in energy beside many of their compounds, so one that has been made can seem unstable, most of all where that element is among its competing phases.", "r²SCAN can give a metal moments that are too large, or that the real one lacks, and can choose the wrong order."], "structure": {"cell": {"a": 2.829, "c": 14.227}, "sites": [["Fe", "1a", 0, 0, 0], ["Co", "1d", 0.5, 0.5, 0.5], ["Co", "2h", 0.5, 0.5, 0.0969], ["Co", "2h", 0.5, 0.5, 0.301], ["Al", "2g", 0, 0, 0.1998], ["Al", "2g", 0, 0, 0.4007]], "relaxed_in": "r²SCAN", "starting_structure": "a calculated one from the Alexandria database"}, "ground_state": {"method": "r²SCAN", "program": "dft", "energy_above_hull_meV_per_atom": 16, "magnetic_order": "ferromagnetic"}, "notes_on_the_results": {"notes": ["A strained cell's electrons did not reach self-consistency."]}, "run_times": {"this_calculation": ["r²SCAN relaxation in a fixed cell for the elastic constants, with its SCF unconverged, 4 runs (10 atoms, 2,880 k-points, spin-polarised): 8.8 to 21 min each on 16 vCPUs (AMD EPYC), summing to 59 min."]}}